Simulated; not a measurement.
{"formula": "SrRuSi", "space_group": "P4/nmm", "property": "Mössbauer parameters", "of": {"nucleus": "99Ru"}, "method": {"name": "r²SCAN", "program": "dft", "known_error": "In our tests its isomer shifts missed 11 measured ones by 0.06 mm/s on average, of a range of 1.9."}, "notes": ["The parameters are for atoms at rest. Velocities are for the γ ray of 89.4 keV. The coupling is eQVzz, for the excited level's tabulated quadrupole moment Q of +231 mb (Stone, IAEA, INDC(NDS)-0833, 2021).", "The isomer shift is against Ru metal, from the density at the nucleus by a straight line that is fitted to the measured shifts of 11 sites. Four of those are complex ions, which we calculated in salts of our own choice. We haven't compared this nucleus's calculated couplings with measured ones."], "values": {"sites": {"Ru": {"isomer_shift_mm_per_s": -0.34, "quadrupole_coupling_mm_per_s": 0.76, "Vzz_1e21_V_per_m2": 9.82, "asymmetry": 0, "Vzz_axis": "along c"}}}, "structure": {"origin_choice": 2, "cell": {"a": 4.251, "c": 8.473}, "sites": [["Sr", "2c", 0.25, 0.25, 0.29], ["Ru", "2a", 0.75, 0.25, 0], ["Si", "2c", 0.25, 0.25, 0.8775]], "relaxed_in": "r²SCAN", "starting_structure": "a calculated one, made by putting other elements into a structure from the Materials Project or the Crystallography Open Database and relaxing it with the learned potential PET-OMat"}, "ground_state": {"method": "r²SCAN", "program": "dft", "energy_above_hull_meV_per_atom": 0, "magnetic_order": "none"}, "notes_on_the_results": {"notes": ["By Löwdin's projections, Ru's d orbitals hold 7.60 electrons, and dxy + dx²−y² − (dxz + dyz)/2 − dz² is −0.25, with z along the axis of Vzz. These counts move charge from anions to cations, so they compare only between sites with like neighbours, and to about 0.03 electron. A positive imbalance makes Vzz more positive, but uneven p orbitals, which aren't counted, often outweigh it."]}, "run_times": {"this_property": ["r²SCAN single point with electric field gradients (6 atoms, 2,560 k-points): 7 s on 16 vCPUs (AMD EPYC).", "r²SCAN single point with electric field gradients (6 atoms, 1,210 k-points): 13 s on 4 vCPUs (AMD EPYC).", "r²SCAN single point (6 atoms, 512 k-points): 6 s on 4 vCPUs (AMD EPYC).", "Together these used 3.1 vCPU-minutes."]}}